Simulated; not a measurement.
{"formula": "GeO2", "space_group": "I-4m2", "property": "dielectric response", "method": {"name": "r²SCAN perturbation theory, at 0 K", "program": "dft", "known_error": "In our tests against measurements, in r²SCAN, electronic permittivities of main-group and closed-shell compounds were typically 4% too high (65 crystals), and static ones under 20 were 4% off (85, mostly measured at room temperature)."}, "notes": ["The indices and the reflectance, at normal incidence, hold well below the gap and above the vibrations, and the polarisability is by Clausius and Mossotti's relation. A single permittivity is a mean over directions, and the single index and the reflectance follow from the mean electronic permittivity. The principal indices are listed lowest first, and the birefringence is their spread.", "Tensors have x along a and y in the plane of a and b, and a Born tensor is that of the atom at its site's listed position, with a row for each direction of the field. An element's sites are numbered in the structure's order.", "The listed frequencies are harmonic, at Γ and transverse, with each degenerate set given once. Stability away from Γ wasn't calculated.", "The static permittivity is for a cell that keeps its shape, so it leaves out any part from a piezoelectric strain.", "The remaining notes are on the crystal's structure and ground state.", "The gap in r²SCAN is typically 20 to 30% too narrow, by our tests."], "caution": "Some of these results are doubtful; see the notes after them.", "values": {"static_permittivity": 4.66, "electronic_permittivity": 2.5, "ionic_permittivity": 2.16, "refractive_index": 1.58, "principal_refractive_indices": [1.578, 1.581, 1.581], "birefringence": 0.003, "reflectance_below_the_gap": 0.051, "electronic_polarisability_Å3_per_formula_unit": 4.08, "static_permittivity_tensor": [[4.75, 0, 0], [0, 4.75, 0], [0, 0, 4.47]], "electronic_permittivity_tensor": [[2.5, 0, 0], [0, 2.5, 0], [0, 0, 2.49]], "born_charges_e": [{"site": "Ge", "mean": 3.31, "tensor": [[3.33, 0.42, 0.41], [0.42, 3.33, -0.41], [-0.5, 0.5, 3.27]]}, {"site": "O1", "mean": -1.66, "tensor": [[-1.39, 0.44, -0.66], [0.44, -1.39, 0.66], [-0.64, 0.64, -2.2]]}, {"site": "O2", "mean": -1.65, "tensor": [[-1.05, 0, -0.11], [0, -2.83, 0], [0.02, 0, -1.07]]}], "infrared_active_frequencies_cm-1": [95, 152, 216, 222, 262, 293, 297, 535, 557, 572, 845, 876, 956], "permittivity_that_each_adds": [0.03, 0.13, 0.03, 0.22, 0.09, 0.67, 0.22, 0.0, 0.11, 0.11, 0.38, 0.17, 0.0], "other_optical_frequencies_cm-1": [17, 145, 192, 222, 258, 340, 436, 472, 550, 847, 870, 935], "highest_polar_longitudinal_frequency_cm-1": 968}, "measured": ["Measured on GeO2 (P42/mnm): electronic permittivity 4.1 (in the basal plane).", "Measured on GeO2 (P42/mnm): electronic permittivity 4.4 (along c).", "Measured on GeO2 (rutile-type, P42/mnm): highest zone-centre phonon 873 cm⁻¹ (300 K, micro-Raman spectroscopy).", "Measured on GeO2 (rutile, P42/mnm): highest zone-centre phonon 870 cm⁻¹ (single crystal, B2g, Raman).", "Measured on GeO2 (amorphous): refractive index 1.607 (at 589 nm).", "Measured on GeO2 (quartz, P3121): refractive index 1.735.", "Measured on GeO2 (amorphous): refractive index 1.62.", "Measured on GeO2 (hexagonal, P3121): size of the birefringence 0.04.", "Measured on GeO2 (phase not stated): static permittivity 7.44 (in the basal plane, 298 K, infrared).", "Measured on GeO2 (P42/mnm): static permittivity 14.5 (single crystal, in the basal plane, infrared reflectance)."], "structure": {"cell": {"a": 9.017, "c": 5.05}, "sites": [["Ge", "8g", 0.175, 0.175, 0], ["O", "8h", 0.1937, 0.6937, 0.25], ["O", "8i", 0.1967, 0, 0.1439]], "relaxed_in": "r²SCAN", "starting_structure": "a calculated one from the Alexandria database"}, "ground_state": {"method": "r²SCAN", "program": "dft", "energy_above_hull_meV_per_atom": 86, "magnetic_order": "none"}, "notes_on_the_results": {"notes": ["Of the 2.16 that the ions add to the mean permittivity, 0.67 comes from the vibration at 293 cm⁻¹ (kinetic energy 83% O and 17% Ge), 0.38 from that at 845 cm⁻¹ (89% O and 11% Ge) and 0.22 from that at 297 cm⁻¹ (52% Ge and 48% O). The lowest vibration that adds 0.1 or more is at 152 cm⁻¹ (98% O), and adds 0.13. The polar vibrations' mean frequency, weighted by what each adds and taken over inverse squares, is 299 cm⁻¹. That leaves out those under 152 cm⁻¹, which together add only 0.03.", "The lowest optical vibration's kinetic energy is 60% O and 40% Ge, and the highest one's 95% O.", "The lowest frequency is too near zero to tell whether the crystal would distort, since for such a vibration a real one under 20 cm⁻¹ can't be told from an imaginary one.", "The remaining notes are on the crystal's structure and ground state.", "The crystal's relaxation began in space group I-4 with 12 atoms in the primitive cell, and ended within 0.03 Å of the higher symmetry of space group I-4m2.", "The crystal lies 86 meV per atom above another structure of this formula, one from the Materials Project in space group P4_2/mnm."]}, "run_times": {"this_property": ["r²SCAN DFPT Γ-point phonons, permittivity and Born charges with their ground state (12 atoms, 45 k-points, further k-points of its own for the field's response): 14 s on 16 vCPUs (AMD EPYC)."]}}